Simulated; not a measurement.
{"formula": "CuCrO2", "space_group": "P6_3/mmc", "property": "magnetic ground state among collinear orders", "method": {"name": "r²SCAN+U (U = 1 eV on Cr)", "program": "dft", "known_error": "On oxides and halides with a U in our tests, it told rightly whether a magnet has a net moment or is an antiferromagnet in 158 of 184, missed measured ordered moments by 0.3 μB on average, and gave an order to 10 of 11 that really have none. Its competing phases and elements may have used one too. Put on one zero, their energies agreed within 0.13 meV per atom in nine of ten, but about one magnetic run in fifty ended in another state."}, "notes": ["The moments are spins alone, and a site's is that within a sphere whose radius is about 0.4 of its atom's shortest bond.", "In our tests on oxides, the gap in r²SCAN with a U missed measured ones by 0.5 eV on average, and was about as often too wide as too narrow.", "The nearest spins form triangles, whose three spins can't all be opposed. So a non-collinear order, which this search leaves out, may be lower."], "caution": "Some of these results are doubtful; see the notes after them.", "structure": {"cell": {"a": 2.972, "c": 11.398}, "sites": [["Cu", "2c", "1/3", "2/3", 0.25], ["Cr", "2a", 0, 0, 0], ["O", "4f", "1/3", "2/3", 0.0888]], "relaxed_in": "r²SCAN+U (U = 1 eV on Cr)", "starting_structure": "a measured one from the Crystallography Open Database"}, "values": {"magnetic_order": "antiferromagnetic", "kind_of_order_is_decided_in_this_method": true, "net_moment_μB_per_formula_unit": 0.0, "site_moments_μB": {"Cr": [2.44, -2.44]}, "list_of_orders": [{"order": "the ground state's order (spins opposed in 2/3 of the Cr–Cr pairs at 2.99 Å, 1/3 at 5.18 Å and all at 5.67 Å)", "energy_meV_per_magnetic_atom": -1.3}, {"order": "spins opposed in 2/3 of the Cr–Cr pairs at 2.99 Å, 1/3 at 5.18 Å and none at 5.67 Å", "energy_meV_per_magnetic_atom": -0.3}, {"order": "spins opposed in none of the Cr–Cr pairs at 2.99 Å, none at 5.18 Å and all at 5.67 Å", "energy_meV_per_magnetic_atom": -0.2}, {"order": "spins opposed in none of the Cr–Cr pairs at 2.99 Å, none at 5.18 Å and half at 5.67 Å", "energy_meV_per_magnetic_atom": -0.1}, {"order": "parallel spins", "energy_meV_per_magnetic_atom": 0}]}, "ground_state": {"method": "r²SCAN+U", "program": "dft", "energy_above_hull_meV_per_atom": 0}, "notes_on_the_results": {"notes": ["By their coarse meshes of k-points, the list's energies can be several meV off.", "Spins are opposed in 2/3 of the Cr–Cr pairs at 2.97 Å.", "This is the lowest state found from nine collinear starts. The list's distances and energies, per Cr, are from rougher runs with fewer k-points, on the structure relaxed from parallel spins. With the two compared states relaxed and with the full k-points, this state lies 6.0 meV per Cr below parallel spins. The list leaves out further states, from +0.2 up.", "In its magnetic order, a distortion strains the crystal by up to 0.3% and shifts atoms by up to 0.02 Å, which is averaged out in the structure that is given."]}}